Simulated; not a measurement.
{"formula": "KNaTe", "space_group": "Pnma", "property": "infrared spectrum", "method": {"name": "r²SCAN+rVV10, from the harmonic vibrations at Γ and the Born charges, with the response to a field in r²SCAN", "program": "dft", "known_error": "In our tests of r²SCAN on 200 measured infrared and Raman lines of 41 crystals, half of the frequencies were within 1.6% and nine in ten within 7%, soft ones worst, but no intensity was compared with a measurement."}, "notes": ["By symmetry, the optical modes are 6Ag + 3B1g + 6B2g + 3B3g, seen in Raman spectra alone; 5B1u + 2B2u + 5B3u, seen in infrared spectra alone; and 3Au, seen in neither.", "Only a few kinds of bond are examined in naming a mode's motion, so it may also stretch others.", "The lines are at their harmonic, transverse frequencies. Stability away from Γ wasn't calculated. Intensities are areas, averaged over directions and for a mole of the formula as it's written. A relative one has the largest as 100, and is null where symmetry forbids the line. Brackets give the direction of the field that is absorbed. Only the main shares of the kinetic energy are given.", "The values leave out spin–orbit coupling.", "The remaining notes are on the crystal's structure and ground state.", "The gap in r²SCAN+rVV10 is typically 20 to 30% too narrow, by our tests.", "With spin–orbit coupling a gap in r²SCAN+rVV10 is usually too narrow, so it needn't be nearer the real one than the gap without."], "caution": "Some of these results are doubtful; see the notes after them.", "structure": {"cell": {"a": 8.497, "b": 5.112, "c": 9.17}, "sites": [["K", "4c", 0.0104, 0.25, 0.1895], ["Na", "4c", 0.1479, 0.25, 0.5753], ["Te", "4c", 0.2773, 0.25, 0.8959]], "relaxed_in": "r²SCAN+rVV10", "starting_structure": "a measured one from the Crystallography Open Database"}, "values": {"infrared_active_lines": 12, "strongest_line_cm-1": 107, "its_intensity_km_per_mol": 59.7, "total_intensity_km_per_mol": 306, "highest_polar_longitudinal_frequency_cm-1": 191, "lines": [{"frequency_cm-1": 46, "symmetry": "Ag", "relative_intensity": null, "raman_active": true, "kinetic_energy": "Te 81%"}, {"frequency_cm-1": 58, "symmetry": "Au", "relative_intensity": null, "raman_active": false, "kinetic_energy": "Te 89%"}, {"frequency_cm-1": 61, "symmetry": "B3g", "relative_intensity": null, "raman_active": true, "kinetic_energy": "Te 90%"}, {"frequency_cm-1": 63, "symmetry": "B1u (∥ c)", "relative_intensity": 1, "raman_active": false, "kinetic_energy": "Te 84%"}, {"frequency_cm-1": 66, "symmetry": "B1g", "relative_intensity": null, "raman_active": true, "kinetic_energy": "Te 90%"}, {"frequency_cm-1": 71, "symmetry": "Ag", "relative_intensity": null, "raman_active": true, "kinetic_energy": "Te 83%"}, {"frequency_cm-1": 75, "symmetry": "B3u (∥ a)", "relative_intensity": 0, "raman_active": false, "kinetic_energy": "Te 49%, K 47%"}, {"frequency_cm-1": 79, "symmetry": "B2g", "relative_intensity": null, "raman_active": true, "kinetic_energy": "Te 90%"}, {"frequency_cm-1": 90, "symmetry": "B2g", "relative_intensity": null, "raman_active": true, "kinetic_energy": "Te 88%"}, {"frequency_cm-1": 93, "symmetry": "Au", "relative_intensity": null, "raman_active": false, "kinetic_energy": "K 99%"}, {"frequency_cm-1": 95, "symmetry": "B3u (∥ a)", "relative_intensity": 4, "raman_active": false, "kinetic_energy": "K 57%, Te 39%"}, {"frequency_cm-1": 96, "symmetry": "Ag", "relative_intensity": null, "raman_active": true, "kinetic_energy": "K 84%"}, {"frequency_cm-1": 97, "symmetry": "B1g", "relative_intensity": null, "raman_active": true, "kinetic_energy": "K 86%"}, {"frequency_cm-1": 97, "symmetry": "B1u (∥ c)", "relative_intensity": 89, "raman_active": false, "kinetic_energy": "K 73%, Te 22%"}, {"frequency_cm-1": 101, "symmetry": "Ag", "relative_intensity": null, "raman_active": true, "kinetic_energy": "K 70%, Na 20%"}, {"frequency_cm-1": 101, "symmetry": "B3g", "relative_intensity": null, "raman_active": true, "kinetic_energy": "K 97%"}, {"frequency_cm-1": 106, "symmetry": "B2g", "relative_intensity": null, "raman_active": true, "kinetic_energy": "K 78%"}, {"frequency_cm-1": 106, "symmetry": "B2u (∥ b)", "relative_intensity": 92, "raman_active": false, "kinetic_energy": "K 77%, Te 23%"}, {"frequency_cm-1": 107, "symmetry": "B3u (∥ a)", "relative_intensity": 100, "raman_active": false, "kinetic_energy": "K 66%, Te 32%"}, {"frequency_cm-1": 116, "symmetry": "B2g", "relative_intensity": null, "raman_active": true, "kinetic_energy": "K 87%"}, {"frequency_cm-1": 117, "symmetry": "B1u (∥ c)", "relative_intensity": 15, "raman_active": false, "kinetic_energy": "K 58%, Na 25%, Te 17%"}, {"frequency_cm-1": 139, "symmetry": "B3u (∥ a)", "relative_intensity": 59, "raman_active": false, "kinetic_energy": "Na 86%", "motion": "stretches Na–Te"}, {"frequency_cm-1": 143, "symmetry": "B2g", "relative_intensity": null, "raman_active": true, "kinetic_energy": "Na 97%", "motion": "stretches Na–Te"}, {"frequency_cm-1": 153, "symmetry": "Ag", "relative_intensity": null, "raman_active": true, "kinetic_energy": "Na 78%, K 19%", "motion": "stretches Na–Te"}, {"frequency_cm-1": 159, "symmetry": "B1u (∥ c)", "relative_intensity": 22, "raman_active": false, "kinetic_energy": "Na 65%, K 33%", "motion": "stretches Na–Te"}, {"frequency_cm-1": 161, "symmetry": "Au", "relative_intensity": null, "raman_active": false, "kinetic_energy": "Na 89%", "motion": "stretches Na–Te"}, {"frequency_cm-1": 163, "symmetry": "B2u (∥ b)", "relative_intensity": 81, "raman_active": false, "kinetic_energy": "Na 88%", "motion": "stretches Na–Te"}, {"frequency_cm-1": 164, "symmetry": "Ag", "relative_intensity": null, "raman_active": true, "kinetic_energy": "Na 89%", "motion": "stretches Na–Te"}, {"frequency_cm-1": 170, "symmetry": "B3g", "relative_intensity": null, "raman_active": true, "kinetic_energy": "Na 91%", "motion": "stretches Na–Te"}, {"frequency_cm-1": 172, "symmetry": "B1g", "relative_intensity": null, "raman_active": true, "kinetic_energy": "Na 85%", "motion": "stretches Na–Te"}, {"frequency_cm-1": 173, "symmetry": "B1u (∥ c)", "relative_intensity": 48, "raman_active": false, "kinetic_energy": "Na 84%", "motion": "stretches Na–Te"}, {"frequency_cm-1": 178, "symmetry": "B3u (∥ a)", "relative_intensity": 3, "raman_active": false, "kinetic_energy": "Na 91%", "motion": "stretches Na–Te"}, {"frequency_cm-1": 180, "symmetry": "B2g", "relative_intensity": null, "raman_active": true, "kinetic_energy": "Na 82%, K 16%", "motion": "stretches Na–Te"}]}, "ground_state": {"method": "r²SCAN+rVV10", "program": "dft", "energy_above_hull_meV_per_atom": 0, "magnetic_order": "none"}, "notes_on_the_results": {"notes": ["The second strongest line, at 106 cm⁻¹, is 92% as strong as the strongest, so a small error could make them change places.", "The Born charges, as means over directions and each element's atoms, are 1.08 for K, 0.97 for Na and −2.06 for Te.", "The remaining notes are on the crystal's structure and ground state.", "An estimate puts this formula's other structure higher. It rests on a stored DFT result in the DFT code's r²SCAN, shifted by a fit to the scale of the DFT code's r²SCAN+rVV10. Only the shift depends on a structure that a learned potential relaxed."]}, "run_times": {"this_property": ["r²SCAN+rVV10 finite-difference Γ-point phonons with their ground state (12 atoms, 54 k-points): 68 s on 16 vCPUs (AMD EPYC).", "r²SCAN DFPT permittivity and Born charges with their ground state (12 atoms, 54 k-points, further k-points of its own for the field's response): 31 s on 16 vCPUs (AMD EPYC).", "Together these used 26 vCPU-minutes."]}}